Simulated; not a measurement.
{"formula": "BaP3", "space_group": "C2/m", "property": "orbital make-up of the electronic states", "method": {"name": "r²SCAN, with Löwdin's projections of the states", "program": "our DFT code", "known_error": "In our tests on 61 crystals, our DFT code and VASP agreed within 0.05 eV on a centre and 1 point on a share nine times in ten, but another choice of orbitals often changes a share by 10 to 60% of itself, and typically moves a centre by 0.1 eV, or by 0.3 for an early metal's d and 0.7 for a metal's p."}, "notes": ["Our DFT code projects the states on free atoms' orbitals, made orthogonal by Löwdin's method, and our own script averages over energy, so counts and shares are approximate.", "A shell's centre is the mean energy of the middle 80% of its filled states, over all its element's atoms, and its marks are the means around their 10% and 90% points. Its count includes its share of the bonds, so a formally empty shell has one too.", "Energies are from the valence-band top, and states are counted down to −17 eV. A shell may have gaps between its marks, so its centre is a mean and needn't be a level. Weight in a distant band can pull a mark far out, and the centre too.", "The shares of the highest filled and the lowest empty state are means over any states that are degenerate with them. Those within 0.3 eV can differ, since a flatter band nearby can outweigh that state.", "The rest of the states lies in shells that aren't named, such as most elements' outer s, or in no orbital, as between the atoms. Most metals' empty p shells aren't projected on, so their neighbours' counts and shares take in part of that weight.", "The empty d shell of Ba is projected on for the shares, and not for the counts.", "The d shell of Ba is wide enough to take in part of the neighbours' states, so its weight in the filled states can be too high.", "These states are calculated without spin–orbit coupling, which would split Ba 5p.", "The remaining notes are on the crystal's structure and ground state.", "A crystal with this formula and space group has been made, but this one began from another, predicted structure, and needn't have the same arrangement of atoms."], "caution": "The crystal's structure or ground state is in some doubt; see the notes after the results.", "structure": {"cell": {"a": 9.752, "b": 7.433, "c": 5.946, "beta": 113.72}, "sites": [["Ba", "4i", 0.1615, 0, 0.3522], ["P", "4i", 0.4787, 0, 0.1759], ["P", "8j", 0.1412, 0.2482, 0.8345]], "relaxed_in": "r²SCAN", "starting_structure": "a calculated one from the Alexandria database"}, "values": {"filled_shells": {"Ba 5p": {"electrons_per_atom": 6.0, "centre_eV": -14.09, "lower_mark_eV": -14.6, "upper_mark_eV": -13.2}, "P 3p": {"electrons_per_atom": 3.8, "centre_eV": -4.25, "lower_mark_eV": -10.1, "upper_mark_eV": -1.6}}, "shares_within_0.3_eV_of_the_valence_band_top_percent": {"P 3p": 88, "Ba 5d": 5, "the rest": 7}, "shares_within_0.3_eV_of_the_conduction_band_bottom_percent": {"P 3p": 39, "Ba 5d": 35, "the rest": 26}, "shares_of_the_highest_filled_state_percent": {"P 3p": 92, "Ba 5d": 2, "the rest": 6}, "shares_of_the_lowest_empty_state_percent": {"P 3p": 49, "Ba 5d": 25, "the rest": 26}}, "ground_state": {"method": "r²SCAN", "program": "our DFT code", "energy_above_hull_meV_per_atom": 34, "magnetic_order": "none"}, "notes_on_the_results": {"notes": ["The highest energy at which Ba 5p holds most of the states is −13.66 eV, and the next band begins 0.10 eV above that.", "The remaining notes are on the crystal's structure and ground state.", "The crystal lies 34 meV per atom above another structure of this formula, one from the Materials Project in space group C2/m too but with its atoms arranged differently.", "In r²SCAN, a gap as narrow as this crystal's is often half the real one, or less."]}, "run_times": {"this_property": ["Our DFT code, r²SCAN single point with density of states, 2 runs (8 atoms, 150 k-points, 10×10×10 k-mesh for the density of states): 14 s each on 16 vCPUs (AMD EPYC).", "Of these, the runs added for the analysis of the shells (methods run: r²SCAN) used 3.7 vCPU-minutes.", "Of these, the runs added for the analysis of the band edges (methods run: r²SCAN) used 3.7 vCPU-minutes.", "A calculation may also rest on runs that weren't added for it."]}}